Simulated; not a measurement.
{"formula": "TiCuAl", "space_group": "Cmcm", "property": "relaxed structure and formation energy", "method": {"name": "r²SCAN", "program": "dft", "known_error": "On alloys and other crystals with few anions or none in our tests, it missed measured formation enthalpies by 0.05 eV per atom and volumes by 1.5% on average. Its competing phases and elements may have used any of our builds. Put on one zero, their energies agreed within 0.13 meV per atom in nine of ten, but about one magnetic run in fifty ended in another state."}, "notes": ["A learned potential took the relaxation's first steps, and DFT finished it. No distortion of lower symmetry was looked for, except any that an order of spins or orbitals brings, so the crystal may be unstable against one.", "The hull is built from a list of measured and predicted phases of these elements, in the same method. Most of those were relaxed by a learned potential and then loosely by DFT, which in a few left the potential's cell as it was.", "In our tests the cohesive energies of 22 transition metals missed by 0.4 eV per atom on average, and a compound carries its elements' errors in proportion.", "The states at the Fermi level are averaged over about 0.1 eV.", "The formation energy is relative to ω-Ti (lower in r²SCAN than its usual form), fcc Cu and fcc Al."], "caution": "Some of these results are doubtful; see the notes after them.", "structure": {"cell": {"a": 4.073, "b": 10.362, "c": 4.071}, "sites": [["Ti", "4c", 0, 0.0944, 0.25], ["Cu", "4c", 0, 0.7542, 0.25], ["Al", "4c", 0, 0.404, 0.25]], "relaxed_in": "r²SCAN", "before_relaxation": {"source": "a calculated one from the Alexandria database", "space_group": "Cmcm", "cell": {"a": 4.06, "b": 10.678, "c": 4.04}, "sites": [["Ti", "4c", 0, 0.093, 0.25], ["Cu", "4c", 0, 0.7515, 0.25], ["Al", "4c", 0, 0.4055, 0.25]]}}, "values": {"formation_energy_eV_per_atom": -0.353, "energy_above_hull_meV_per_atom": 48, "cohesive_energy_eV_per_atom": 4.41, "band_gap_eV": 0.0, "states_at_fermi_level_per_eV_per_atom": 0.48, "unenhanced_sommerfeld_coefficient_mJ_per_K2_per_mol_of_atoms": 1.13, "density_g_per_cm3": 5.35, "volume_Å3_per_atom": 14.32, "magnetic_order": "ferromagnetic", "kind_of_order_is_decided_in_this_method": false, "net_moment_μB_per_formula_unit": 0.29, "dimensions_of_bonding": 3, "is_polar": false, "nearest_neighbours_Å": {"Cu–Al": 2.56, "Ti–Cu": 2.57}, "neighbours": {"Ti": "4 Cu (2 at 2.57 and 2 at 2.62 Å), 2 Ti at 2.82 Å and 6 Al (2 at 2.84 and 4 at 2.88 Å)", "Cu": "4 Al (2 at 2.56 and 2 at 2.61 Å), 4 Ti (2 at 2.57 and 2 at 2.62 Å) and 4 Cu at 2.88 Å [distorted cuboctahedron]", "Al": "4 Cu (2 at 2.56 and 2 at 2.61 Å), 6 Ti (2 at 2.84 and 4 at 2.88 Å) and 2 Al at 2.85 Å"}, "lowest_mixture_of_other_formulas": [{"formula": "Cu2TiAl", "space_group": "Fm-3m", "share_of_atoms": 0.667, "formation_energy_eV_per_atom": -0.337, "structure_is_from": "the Materials Project"}, {"formula": "TiAl", "space_group": "P4/mmm", "share_of_atoms": 0.333, "formation_energy_eV_per_atom": -0.444, "structure_is_from": "the Materials Project"}], "energy_above_that_mixture_meV_per_atom": 20}, "notes_on_the_results": {"notes": ["The crystal lies 48 meV per atom above another structure of this formula, one from our own calculations in space group Cmcm too but with its atoms arranged differently. That structure has a formation energy of −0.401 eV per atom and 14.4 Å³ per atom, and is listed with 12 atoms in its primitive cell. On its own mesh of k-points, that structure's gap is zero in r²SCAN.", "The magnetic order is undecided, since the lowest states are too close to rank with confidence. DFT often gives a metal weak moments that the real one lacks, so this one's may not be real."]}, "run_times": {"relaxation_and_ground_state": ["The learned potential PET-MAD, first guess at the structure, which DFT may not use (6 atoms): 14 s on 4 vCPUs (AMD EPYC).", "r²SCAN single point, 9 runs (6 atoms): from 7 s (512 k-points, light settings) to 27 s (1,080 k-points, spin-polarised) on 4 vCPUs (AMD EPYC), summing to 2.4 min.", "r²SCAN single point, 8 runs (12 atoms, spin-polarised): from 11 s to 29 s (both of those: 256 k-points, light settings) on 16 vCPUs (AMD EPYC), summing to 2.4 min.", "r²SCAN relaxation, 4 runs: from 11 s (6 atoms, 480 k-points, spin-polarised, 6 steps) to 23 s (12 atoms, 540 k-points, spin-polarised, 5 steps) on 16 vCPUs (AMD EPYC), summing to 59 s.", "r²SCAN single point with band energies (6 atoms, 1,080 k-points, bands at 375 k-points, spin-polarised): 14 s on 16 vCPUs (Intel Xeon).", "Together these used 68 vCPU-minutes."]}}